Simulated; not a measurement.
{"formula": "Cr5Rh6Ga", "space_group": "Immm", "property": "Bader charges", "method": {"name": "r²SCAN, with Bader's analysis of the density", "program": "our DFT code", "known_error": "In our tests on over 100 crystals, our DFT code's and VASP's mean charges of an element differed by 0.01 e in the median, and by about 0.3 e at most, in perchlorates, where our DFT code's match a calculation with all the electrons."}, "notes": ["Sites are numbered by element in the order of the structure's list, and are given only where an element's atoms differ by 0.05 e or more.", "A Bader charge is not an oxidation state: in a salt it's usually smaller, and in an alloy it also counts how the atoms share the space.", "Our own script averages the atoms' charges, and gives any maximum of the density on a bond between two like atoms of a non-metal or metalloid to those atoms.", "Electrons between the atoms, as in an electride, count as an atom's unless the density has a maximum there.", "The remaining notes are on the crystal's structure and ground state.", "r²SCAN puts the magnetic metals Cr, Fe and Co too low in energy beside many of their compounds, so one that has been made can seem unstable, most of all where that element is among its competing phases.", "r²SCAN can give a metal moments that are too large, or that the real one lacks, and can choose the wrong order.", "r²SCAN's large moments on Cr made several metals' volumes over 5% too large in our tests."], "structure": {"cell": {"a": 3.92, "b": 7.09, "c": 11.748}, "sites": [["Cr", "2a", 0, 0, 0], ["Cr", "4i", 0, 0, 0.3224], ["Cr", "4j", 0.5, 0, 0.1588], ["Rh", "4h", 0, 0.2338, 0.5], ["Rh", "8l", 0, 0.2574, 0.1664], ["Ga", "2d", 0.5, 0, 0.5]], "relaxed_in": "r²SCAN", "starting_structure": "a calculated one from the Alexandria database"}, "values": {"mean_charges_e": {"Cr": 0.85, "Rh": -0.78, "Ga": 0.44}, "charges_of_unlike_sites_e": {"Cr1": 0.81, "Cr2": 0.89, "Cr3": 0.83}, "mean_basin_volumes_Å3": {"Cr": 10.3, "Rh": 16.7, "Ga": 11.3}}, "ground_state": {"method": "r²SCAN", "program": "our DFT code", "energy_above_hull_meV_per_atom": 21, "magnetic_order": "antiferromagnetic"}, "run_times": {"this_property": ["Our DFT code, r²SCAN single point with Bader charges (24 atoms, 270 k-points, spin-polarised): 55 s on 16 vCPUs (AMD EPYC)."]}}